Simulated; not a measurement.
{"material": "monolayer PbI₂ on PtTe₂", "family": "contacts to monolayer semiconductors", "design": {"channel": "PbI2", "contact": "PtTe2", "face": null}, "system": "monolayer PbI₂ on PtTe₂", "channel": "PbI₂", "contact": "PtTe₂", "contact_structure": "1T", "contact_face": "(0001)", "method": "One unstrained sheet on a slab of the contact, relaxed in r²SCAN+rVV10 by our DFT code, with 0.1 eV of Gaussian smearing, from a structure that the learned potential PET-MAD had chosen and relaxed. The Fermi level and the electrostatic potential are from r²SCAN+rVV10 single points in our DFT code. The work of separation is from r²SCAN+rVV10 single points on the whole and its two parts, in our DFT code. The free sheet's HSE06 band edges, from our DFT code, with spin–orbit shifts from HSE06 runs with and without the coupling in our DFT code, are placed by the electrostatic potential at the sheet's innermost atoms. The values are the cells' weighted mean. The check against measurements used spin–orbit shifts from r²SCAN+rVV10 in VASP, and wasn't repeated with the shifts that are used here.", "check_against_measurements": {"summary": "Against published spectra of 18 monolayers on clean conductors (such as those of Bruix et al.), hole barriers were 0.20 eV off (root mean square, and 0.64 at worst), and the change from one channel to another 0.13 eV off, while three monolayer transistors' electron barriers (Xing et al. and Liu et al.) were 0.16 to 0.63 eV under the calculated ones. The change from one contact to another is much less sure: in those spectra it was 0.23 eV off, no better than predicting no change (0.20), and in devices, mostly of thicker flakes that were calculated as one sheet, it was 0.34 eV off against 0.42, a gain that rests on one laboratory's series, with only 5 of 14 large calculated changes measured at half their size or more. One more measured contact gave no result, as its relaxation didn't settle. A later comparison, with one spectrum each of MoSSe, WSSe, PtTe₂, phosphorene, arsenene and PbI₂ (such as that of Sakano et al.), was worse: their hole barriers were 0.38 eV off (0.73 for phosphorene), and a change of channel 0.41 eV, against 0.73 for predicting none. Beyond those, only the dichalcogenides of Mo and W, PtSe₂, InSe and GaSe were compared. The other properties, the metallic compounds and most of the other contacts weren't.", "properties": {"electron barrier": {"bar": "missed, with an error of 0.23 eV in a change of contact in spectra, against 0.20 for predicting no change, though it met the bar in devices and, over all the spectra, for a change of channel", "least_change_taken_as_resolved": "0.45 eV"}, "hole barrier": {"bar": "missed, with an error of 0.23 eV in a change of contact in spectra, against 0.20 for predicting no change, though it met the bar in devices and, over all the spectra, for a change of channel", "least_change_taken_as_resolved": "0.45 eV"}}, "failed": {"a barrier's change between two contacts, against spectra": "an error in a change of 0.23 eV, against a bar of 0.40 and 0.20 for predicting no change, though it beat that against devices"}}, "limits": "This is an ideal, clean and static contact to an undoped sheet, unlike a metal that is evaporated straight onto one. The free sheet's edges are moved rigidly, which leaves out the contact's screening of the gap and the mixing of their states. Barriers read from transistors can be far lower. Only pure Fe, Co and Ni have spin, and no charge density wave is looked for, though a contact's free top layer can relax into one. The sheet can shift one thin slab's work function by up to about 0.3 eV.", "definitions": "The electron barrier is the sheet's conduction edge less the Fermi level, and the hole barrier the Fermi level less its valence edge. The spacing is between the two facing planes of atoms. The work of separation parts the two without letting either relax.", "free_sheet": {"structure": "1T", "lattice_A": [4.556, 4.556], "ionisation_energy_eV": 6.732, "electron_affinity_eV": 4.278}, "values": {"electron_barrier_eV": 0.027, "hole_barrier_eV": 2.427, "work_function_of_slab_underside_eV": 4.379, "vacuum_level_change_on_adding_sheet_eV": -0.083, "rigid_work_of_separation_J_per_m2": 0.19, "spacing_between_outer_planes_A": 3.696}, "cells": [{"contact_thickness": "2 layers", "contact_strains": [-0.0059, -0.0059], "area_A2": 125.82, "weight": 1, "values": {"electron_barrier_eV": 0.027, "hole_barrier_eV": 2.427, "work_function_of_slab_underside_eV": 4.379, "vacuum_level_change_on_adding_sheet_eV": -0.083, "rigid_work_of_separation_J_per_m2": 0.19, "spacing_between_outer_planes_A": 3.696}, "largest_force_eV_per_A": 0.008, "structure_from_learned_potential": {"cell_A": [[-2.278, 11.836, 0.0], [-9.111, -7.891, 0.0], [0.0, 0.0, 29.748]], "symbols": ["I", "Pb", "I", "I", "Pb", "I", "I", "Pb", "I", "I", "Pb", "I", "I", "Pb", "I", "I", "Pb", "I", "I", "Pb", "I", "Te", "Te", "Te", "Te", "Te", "Te", "Te", "Te", "Te", "Pt", "Pt", "Pt", "Pt", "Pt", "Pt", "Pt", "Pt", "Pt", "Te", "Te", "Te", "Te", "Te", "Te", "Te", "Te", "Te", "Te", "Te", "Te", "Te", "Te", "Te", "Te", "Te", "Te", "Pt", "Pt", "Pt", "Pt", "Pt", "Pt", "Pt", "Pt", "Pt", "Te", "Te", "Te", "Te", "Te", "Te", "Te", "Te", "Te"], "positions_A": [[-11.942, 1.146, 22.748], [-11.923, 3.768, 20.834], [-9.67, 2.44, 18.889], [-14.21, 5.097, 22.714], [-14.224, 7.715, 20.804], [-11.929, 6.342, 18.93], [-9.649, 5.07, 22.737], [-9.672, 7.683, 20.87], [-7.31, 6.393, 18.991], [-11.951, 9.019, 22.708], [-11.978, 11.677, 20.84], [-9.704, 10.319, 19.042], [-5.098, 5.08, 22.699], [-5.076, 7.724, 20.843], [-2.811, 6.381, 18.904], [-7.376, 9.033, 22.702], [-7.381, 11.692, 20.856], [-5.102, 10.413, 18.965], [-9.672, 12.971, 22.724], [-9.667, 15.584, 20.823], [-7.413, 14.321, 18.906], [-1.497, 7.901, 15.398], [-4.573, 5.261, 15.397], [-0.745, 3.982, 15.371], [-7.583, 2.631, 15.4], [-3.778, 1.289, 15.384], [-0.008, 0.0, 15.411], [-6.804, -1.314, 15.317], [-5.328, 9.174, 15.348], [-8.385, 6.597, 15.338], [-2.284, 5.717, 14.0], [-5.307, 3.059, 14.005], [-1.505, 1.761, 14.002], [-8.343, 0.45, 13.975], [-4.532, -0.883, 13.942], [-3.031, 9.643, 13.999], [-7.599, -3.493, 13.926], [-6.088, 6.998, 13.959], [-9.12, 4.376, 13.996], [-9.137, -1.725, 12.592], [-3.032, 3.516, 12.633], [-8.357, -5.71, 12.6], [-6.059, 0.887, 12.6], [-2.24, -0.427, 12.608], [-9.875, 2.195, 12.617], [-5.306, -3.075, 12.564], [-3.799, 7.455, 12.613], [-6.84, 4.788, 12.615], [-1.519, 7.891, 9.776], [-4.556, 5.26, 9.776], [-0.759, 3.945, 9.776], [-7.593, 2.63, 9.776], [-3.796, 1.315, 9.776], [0.0, 0.0, 9.776], [-6.834, -1.315, 9.776], [-5.315, 9.206, 9.776], [-8.352, 6.576, 9.776], [-2.278, 5.699, 8.399], [-5.315, 3.069, 8.399], [-1.519, 1.754, 8.399], [-8.352, 0.438, 8.399], [-4.556, -0.877, 8.399], [-3.037, 9.644, 8.399], [-7.593, -3.507, 8.399], [-6.074, 7.014, 8.399], [-9.112, 4.384, 8.399], [-9.112, -1.754, 7.0], [-3.037, 3.507, 7.0], [-8.352, -5.699, 7.0], [-6.074, 0.877, 7.0], [-2.278, -0.438, 7.0], [-9.871, 2.192, 7.0], [-5.315, -3.069, 7.0], [-3.796, 7.452, 7.0], [-6.834, 4.822, 7.0]]}, "structure_after_dft": {"cell_A": [[-2.278, 11.836, 0.0], [-9.111, -7.891, 0.0], [0.0, 0.0, 29.748]], "symbols": ["I", "Pb", "I", "I", "Pb", "I", "I", "Pb", "I", "I", "Pb", "I", "I", "Pb", "I", "I", "Pb", "I", "I", "Pb", "I", "Te", "Te", "Te", "Te", "Te", "Te", "Te", "Te", "Te", "Pt", "Pt", "Pt", "Pt", "Pt", "Pt", "Pt", "Pt", "Pt", "Te", "Te", "Te", "Te", "Te", "Te", "Te", "Te", "Te", "Te", "Te", "Te", "Te", "Te", "Te", "Te", "Te", "Te", "Pt", "Pt", "Pt", "Pt", "Pt", "Pt", "Pt", "Pt", "Pt", "Te", "Te", "Te", "Te", "Te", "Te", "Te", "Te", "Te"], "positions_A": [[-11.942, 1.139, 22.765], [-11.925, 3.764, 20.86], [-9.678, 2.44, 18.926], [-14.228, 5.112, 22.703], [-14.217, 7.706, 20.762], [-11.903, 6.344, 18.93], [-9.64, 5.071, 22.752], [-9.66, 7.69, 20.864], [-7.336, 6.404, 18.975], [-11.968, 9.001, 22.7], [-11.962, 11.665, 20.854], [-9.704, 10.322, 19.006], [-5.081, 5.071, 22.68], [-5.08, 7.725, 20.839], [-2.818, 6.413, 18.909], [-7.374, 9.038, 22.711], [-7.39, 11.677, 20.839], [-5.094, 10.396, 18.967], [-9.669, 12.977, 22.729], [-9.666, 15.594, 20.823], [-7.423, 14.296, 18.901], [-1.508, 7.896, 15.261], [-4.564, 5.258, 15.264], [-0.756, 3.966, 15.249], [-7.584, 2.632, 15.262], [-3.785, 1.303, 15.254], [-0.004, 0.002, 15.267], [-6.814, -1.314, 15.216], [-5.323, 9.188, 15.235], [-8.371, 6.586, 15.23], [-2.281, 5.707, 13.86], [-5.311, 3.065, 13.862], [-1.513, 1.758, 13.86], [-8.348, 0.444, 13.849], [-4.544, -0.879, 13.831], [-3.035, 9.644, 13.859], [-7.596, -3.5, 13.828], [-6.08, 7.006, 13.842], [-9.115, 4.381, 13.858], [-9.121, -1.742, 12.496], [-3.035, 3.511, 12.512], [-8.354, -5.702, 12.5], [-6.069, 0.882, 12.497], [-2.262, -0.433, 12.501], [-9.872, 2.193, 12.508], [-5.312, -3.072, 12.481], [-3.797, 7.454, 12.504], [-6.836, 4.809, 12.505], [-1.519, 7.891, 9.881], [-4.556, 5.26, 9.881], [-0.759, 3.945, 9.881], [-7.593, 2.63, 9.881], [-3.796, 1.315, 9.881], [0.0, 0.0, 9.881], [-6.834, -1.315, 9.881], [-5.315, 9.206, 9.881], [-8.352, 6.576, 9.881], [-2.278, 5.699, 8.531], [-5.315, 3.069, 8.531], [-1.519, 1.754, 8.531], [-8.352, 0.438, 8.531], [-4.556, -0.877, 8.531], [-3.037, 9.644, 8.531], [-7.593, -3.507, 8.531], [-6.074, 7.014, 8.531], [-9.112, 4.384, 8.531], [-9.112, -1.754, 7.132], [-3.037, 3.507, 7.132], [-8.352, -5.699, 7.132], [-6.074, 0.877, 7.132], [-2.278, -0.438, 7.132], [-9.871, 2.192, 7.132], [-5.315, -3.069, 7.132], [-3.796, 7.452, 7.132], [-6.834, 4.822, 7.132]]}}], "run_times": ["starting structure from the learned potential PET-MAD (75 atoms): 83 s on 16 vCPUs (AMD EPYC).", "r²SCAN+rVV10 relaxation in our DFT code (75 atoms): 2,199 s on 16 vCPUs (Intel Xeon).", "r²SCAN+rVV10 single point in our DFT code (75 atoms): 146 s on 60 vCPUs (AMD EPYC).", "r²SCAN+rVV10 single points on the whole and its two parts in our DFT code (75 atoms): 1,030 s on 16 vCPUs (Intel Xeon).", "HSE06 run on the free sheet of PbI₂ for its spin–orbit shifts, without the coupling, started from r²SCAN, in our DFT code (3 atoms): 760 s on 16 vCPUs (Intel Xeon).", "HSE06 run on the free sheet of PbI₂ for its spin–orbit shifts, with the coupling, started from r²SCAN, in our DFT code (3 atoms): 3,174 s on 16 vCPUs (Intel Xeon)."]}